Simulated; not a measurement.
{"formula": "Mg2InCr3S8", "space_group": "R-3m", "property": "phonon spectrum", "method": {"name": "harmonic phonons by finite displacements in r²SCAN", "program": "The DFT code for the forces and phonopy 4.13 for the interpolation, with our own scripts for the force constants and sums", "known_error": "In our tests of r²SCAN on magnetic insulators, mostly with a U, the highest optical frequency at Γ, without any longitudinal shift, was typically 1% from the measured one and at worst 35% (17 crystals), and the entropy, which lacks the spins' part, up to 22% too low (4)."}, "notes": ["The force constants are from frozen waves at 4 distinct wavevectors, on a superlattice that is at least 14 Å across.", "The LO–TO splitting is from Born charges and ε∞ found by perturbation theory with PBEsol+U, on the crystal as relaxed in PBEsol+U, with a U of 2.8 eV on Cr, so the longitudinal modes and the highest frequency are less sure than the rest.", "The optical frequencies at Γ are without the shift of the longitudinal modes.", "The sums over the modes are given whether or not the crystal survives to each temperature, and leave out anharmonicity, thermal expansion and the spins' part.", "An instability between the calculated wavevectors could be missed, as could a weak one to a uniform strain.", "The Debye temperature is that of a Debye spectrum with the same mean frequency, and can lie far from the usual one, which rests on the sound waves.", "The dispersion's lines are in the reciprocal axes of the conventional cell, and run from Γ up to the wave that doubles the primitive cell. A point with * is interpolated, which is least sure for the lowest branches, and can make a real mode imaginary. At ζ = 0 the longitudinal modes have their shift for that direction.", "Wavevectors q are in the reciprocal axes of the conventional cell.", "The remaining notes are on the crystal's structure and ground state.", "r²SCAN can choose the wrong magnetic order, or give one to a crystal that really has none."], "caution": "The crystal's structure or ground state is in some doubt; see the notes after the results.", "values": {"has_imaginary_modes": false, "highest_frequency_cm-1": 406, "optical_frequencies_at_gamma_cm-1": [88, 88, 112, 128, 146, 146, 176, 179, 179, 187, 187, 211, 211, 227, 232, 232, 249, 266, 266, 276, 276, 284, 284, 286, 288, 291, 300, 300, 304, 304, 306, 339, 344, 369, 369, 370, 370, 375, 382], "highest_longitudinal_frequency_at_gamma_cm-1": 395, "frequencies_at_zone_boundary_cm-1": {"q = (1/2, 0, 1/2)": [58, 60, 97, 100, 108, 108, 130, 145, 153, 173, 175, 184, 209, 216, 220, 223, 232, 233, 235, 239, 258, 261, 262, 263, 266, 276, 285, 289, 289, 294, 295, 307, 308, 313, 338, 342, 364, 364, 366, 380, 387, 404], "q = (0, 0, 3/2)": [64, 64, 74, 74, 122, 122, 159, 163, 163, 175, 175, 185, 201, 201, 215, 226, 226, 238, 245, 245, 257, 257, 265, 265, 272, 273, 273, 279, 283, 289, 289, 300, 307, 307, 344, 360, 366, 366, 368, 368, 385, 406], "q = (0, 1/2, 1)": [69, 79, 98, 107, 108, 131, 154, 160, 161, 166, 172, 180, 192, 208, 216, 227, 229, 231, 237, 245, 257, 264, 264, 264, 265, 266, 271, 286, 290, 298, 306, 308, 316, 318, 336, 336, 355, 361, 366, 368, 394, 401]}, "dispersion_cm-1": {"(ζ, 0, 0)": {"ζ = 0": [0, 0, 0, 88, 90, 112, 128, 146, 148, 176, 179, 179, 187, 187, 211, 211, 227, 232, 232, 249, 266, 266, 276, 278, 284, 284, 286, 288, 291, 300, 301, 304, 306, 323, 339, 344, 369, 370, 370, 375, 382, 394], "ζ = 3/4*": [57, 75, 83, 100, 107, 125, 134, 154, 157, 165, 173, 191, 203, 212, 223, 227, 229, 232, 233, 242, 246, 256, 267, 269, 272, 276, 283, 286, 289, 291, 293, 299, 304, 319, 340, 349, 364, 366, 368, 373, 386, 402], "ζ = 3/2": [69, 79, 98, 107, 108, 131, 154, 160, 161, 166, 172, 180, 192, 208, 216, 227, 229, 231, 237, 245, 257, 264, 264, 264, 265, 266, 271, 286, 290, 298, 306, 308, 316, 318, 336, 336, 355, 361, 366, 368, 394, 401]}, "(ζ, ζ, 0)": {"ζ = 0": [0, 0, 0, 88, 90, 112, 128, 146, 148, 176, 179, 179, 187, 187, 211, 211, 227, 232, 232, 249, 266, 266, 276, 278, 284, 284, 286, 288, 291, 300, 301, 304, 306, 323, 339, 344, 369, 370, 370, 375, 382, 394], "ζ = 1/3*": [63, 82, 92, 109, 120, 129, 132, 137, 155, 159, 188, 189, 213, 215, 223, 223, 224, 226, 231, 241, 245, 257, 261, 264, 268, 279, 284, 287, 291, 296, 298, 302, 315, 323, 333, 339, 357, 366, 366, 371, 394, 399], "ζ = 1/2": [69, 79, 98, 107, 108, 131, 154, 160, 161, 166, 172, 180, 192, 208, 216, 227, 229, 231, 237, 245, 257, 264, 264, 264, 265, 266, 271, 286, 290, 298, 306, 308, 316, 318, 336, 336, 355, 361, 366, 368, 394, 401]}, "(0, 0, ζ)": {"ζ = 0": [0, 0, 0, 88, 88, 113, 128, 146, 146, 176, 179, 179, 187, 187, 211, 211, 227, 232, 232, 266, 266, 266, 276, 276, 284, 284, 288, 291, 293, 300, 300, 304, 304, 311, 344, 348, 369, 369, 370, 370, 382, 395], "ζ = 3/4*": [39, 39, 85, 85, 87, 125, 127, 155, 155, 173, 173, 181, 197, 197, 220, 220, 232, 235, 235, 251, 263, 263, 270, 274, 274, 276, 276, 284, 295, 295, 295, 306, 306, 307, 343, 356, 368, 368, 369, 369, 384, 400], "ζ = 3/2": [64, 64, 74, 74, 122, 122, 159, 163, 163, 175, 175, 185, 201, 201, 215, 226, 226, 238, 245, 245, 257, 257, 265, 265, 272, 273, 273, 279, 283, 289, 289, 300, 307, 307, 344, 360, 366, 366, 368, 368, 385, 406]}}, "density_of_states": {"bin_width_cm-1": 25, "percent_of_modes": [0, 1, 3, 5, 5, 5, 7, 4, 7, 12, 12, 13, 8, 5, 9, 4, 2]}, "mean_frequency_cm-1": 243, "mean_frequency_by_element_cm-1": {"Mg": 258, "In": 125, "Cr": 230, "S": 259}, "debye_temperature_of_the_mean_frequency_K": 467, "widest_gap_cm-1": 7, "branch_groups": [{"branches": 34, "range_cm-1": [0, 326], "kinetic_energy_percent": {"S": 55, "Cr": 25, "Mg": 12}}, {"branches": 8, "range_cm-1": [333, 406], "kinetic_energy_percent": {"S": 67, "Mg": 24}}], "zero_point_energy_meV_per_atom": 45.2, "vibrational_free_energy_meV_per_atom": {"50 K": 45, "100 K": 43, "200 K": 31, "298 K": 10, "600 K": -96, "1000 K": -294}, "vibrational_entropy_J_per_K_mol_atoms": {"50 K": 1.5, "100 K": 6.1, "200 K": 16.6, "298 K": 24.8, "600 K": 41.1, "1000 K": 53.6}, "isochoric_heat_capacity_J_per_K_mol_atoms": {"50 K": 3.4, "100 K": 10.7, "200 K": 19.1, "298 K": 22.0, "600 K": 24.2, "1000 K": 24.7}, "isochoric_specific_heat_at_298_K_J_per_g_K": 0.535, "mean_on_site_force_constant_N_per_m": {"Mg": 107, "In": 145, "Cr": 183, "S": 140}, "rms_displacement_along_one_axis_at_298_K_Å": {"Mg": 0.094, "In": 0.094, "Cr": 0.078, "S": 0.085}, "rms_displacement_along_one_axis_at_0_K_Å": {"Mg": 0.056, "In": 0.039, "Cr": 0.042, "S": 0.049}, "rms_displacement_by_axis_at_298_K_Å": {"Mg": {"c": 0.096, "perpendicular to c": 0.093}, "In": {"c": 0.08, "perpendicular to c": 0.1}, "Cr": {"c": 0.08, "perpendicular to c": 0.078}, "S": {"c": 0.086, "perpendicular to c": 0.085}}}, "structure": {"cell": {"a": 7.269, "c": 18.119}, "sites": [["Mg", "6c", 0, 0, 0.3748], ["In", "3a", 0, 0, 0], ["Cr", "9d", 0.5, 0, 0.5], ["S", "6c", 0, 0, 0.2376], ["S", "18h", 0.1556, 0.8444, 0.0933]], "relaxed_in": "r²SCAN", "starting_structure": "a calculated one from the Materials Project"}, "ground_state": {"method": "r²SCAN", "program": "dft", "energy_above_hull_meV_per_atom": 18, "magnetic_order": "antiferromagnetic"}, "notes_on_the_results": {"notes": ["The zone's boundary is listed only where a wave doubles the cell. The softest mode there has 57% of its kinetic energy on In, 29% on S and 11% on Cr, and moves the atoms mostly perpendicular to c. In moves furthest.", "The forces are those of its calculated antiferromagnetic order at 0 K.", "The remaining notes are on the crystal's structure and ground state.", "Without a U, the gap in r²SCAN of a compound with moments on an open d shell can be several times too narrow."]}, "run_times": {"this_property": ["r²SCAN single point, 48 runs (spin-polarised): from 14 s (28 atoms, 64 k-points) to 1.7 min (56 atoms, 32 k-points) on 16 vCPUs, summing to 40 min.", "PBEsol+U single point, 2 runs (28 atoms, spin-polarised): 22 s (25 k-points) and 39 s (75 k-points) on 4 vCPUs (Intel Xeon Platinum 8488C).", "PBEsol+U relaxation (28 atoms, 25 k-points, spin-polarised, 5 steps): 34 s on 4 vCPUs (Intel Xeon 6975P-C).", "PBEsol+U single point with band energies, 2 runs (28 atoms, 75 k-points, spin-polarised): 36 s (bands at 24 k-points) and 72 s (bands at 27 k-points) on 4 vCPUs.", "PBEsol+U DFPT permittivity and Born charges with their ground state (28 atoms, 32 k-points, further k-points of its own for the field's response, spin-polarised): 6 s on one H100 GPU.", "phonopy, phonon spectrum and thermal properties from given force constants (14 atoms): 7 s on 4 vCPUs (AMD EPYC).", "phonopy, phonon density of states from given force constants (14 atoms): 4 s on 4 vCPUs (AMD EPYC).", "phonopy, phonon dispersion from given force constants (14 atoms): 2 s on 4 vCPUs (AMD EPYC).", "Together these used 11 vCPU-hours and 6 s of an H100."]}}